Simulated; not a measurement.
{"formula": "Ti3Si0.214Ge0.786C2", "space_group": "P6_3/mmc", "property": "random alloy", "of": {"alloy": "Ti3Si1-xGexC2", "x": 0.786}, "method": {"name": "r²SCAN on a special quasirandom cell of 84 atoms, at 0 K and without the entropy of mixing", "program": "The DFT code, and icet 4.0 for the arrangement", "known_error": "We have no test on such alloys, and in our tests on eight alloys of two metals, the mixing energy missed the measured or fitted one by 17 meV per atom on average, and by 48 in Cu–Au."}, "notes": ["In our tests two codes' mixing energies differed by up to 1.3 meV per atom, which here would be 0.05 eV in the interaction parameter.", "Neither end member was found to have moments, and the cell was calculated without spin.", "The cell holds only 3 Si atoms, so it is a rough stand-in for a random alloy.", "The distances are means over each shared site's 12 nearest atoms.", "Our list of phases has no other structure of this formula, so none was compared."], "structure": {"cell": {"a": 3.086, "c": 17.776}, "sites": [["Ti", "2a", 0, 0, 0], ["Ti", "4f", "1/3", "2/3", 0.1333], [{"Si": 0.214, "Ge": 0.786}, "2b", 0, 0, 0.25], ["C", "4f", "1/3", "2/3", 0.5721]], "relaxed_in": "r²SCAN", "starting_structure": "one between the relaxed Ti3SiC2 and Ti3GeC2, both begun in the structure of Ti3SiC2, which is a measured one from the Crystallography Open Database"}, "values": {"mixing_energy_meV_per_atom": 0.6, "interaction_parameter_eV_per_shared_site": 0.023, "formation_energy_eV_per_atom": -0.946, "density_g_per_cm3": 5.23, "volume_Å3_per_atom": 12.21, "volume_above_vegards_law_percent": 0.0, "mean_nearest_neighbour_distances_Å": {"Ti–Si": 2.73, "Ti–Ge": 2.74, "Si–Si": 3.03, "Si–Ge": 3.07, "Ge–Ge": 3.1}}, "ground_state": {"method": "r²SCAN", "program": "dft", "energy_above_hull_meV_per_atom": 1}, "notes_on_the_results": {"notes": ["The mixing energy takes the end members on the cell's own k-points, and would be 0.8 meV per atom with them on their usual meshes. In our tests on small cells of metals, the k-points left errors of up to 4 meV per atom in the mixing energy.", "The structure is the supercell's average, in Ti3SiC2's symmetry, and the atoms lie up to 0.05 Å from its sites. A learned potential took the relaxation's first steps, and DFT finished it.", "The formation energy is relative to ω-Ti (lower in r²SCAN than its usual form), diamond Ge, diamond Si and graphite."]}, "run_times": {"this_property": ["r²SCAN single point, 12 runs (12 atoms): from 7 s (128 k-points, spin-polarised) to 57 s (756 k-points) on 4 vCPUs, summing to 3.9 min.", "r²SCAN single point (84 atoms, 108 k-points): 5.5 min on 16 vCPUs (AMD EPYC).", "r²SCAN relaxation (12 atoms, 432 k-points, 6 steps): 45 s on 4 vCPUs (AMD EPYC 7R43).", "r²SCAN relaxation, 2 runs: 12 s (12 atoms, 432 k-points, 6 steps) and 3.9 min (84 atoms, 50 k-points, 4 steps) on 16 vCPUs (AMD EPYC).", "r²SCAN single point with band energies (12 atoms, 507 k-points, bands at 153 k-points): 16 s on 4 vCPUs (AMD EPYC 9R45).", "r²SCAN single point with band energies (12 atoms, 507 k-points, bands at 153 k-points): 9 s on 16 vCPUs (AMD EPYC).", "The learned potential PET-MAD, first guess at the structure, which DFT may not use (12 atoms): 13 s on 4 vCPUs (AMD EPYC).", "The learned potential PET-MAD, relaxations of the shaken end members, with the choice of their supercell (84 atoms): 40 s on 4 vCPUs (Intel Xeon).", "icet and the learned potential PET-MAD, search for a special quasirandom structure, and its relaxation to start DFT from (84 atoms): 26 s on 4 vCPUs (Intel Xeon).", "Together these used 3.0 vCPU-hours.", "Its runs, timed or not, include those on its pure end members."]}}